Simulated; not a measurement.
{"formula": "Sc4Ti3O12", "space_group": "P1", "property": "surface energy and band edges", "of": {"face": "(-3 2 1)", "terminations": ["Sc2Ti2O6, with Sc2TiO6 at 0.33 Å beneath it as cut", "Sc2TiO6, with Sc2Ti2O6 at 0.33 Å beneath it as cut"]}, "method": {"name": "r²SCAN on a slab", "program": "dft"}, "notes": ["The cut breaks 11.8 Sc–O (2.04 to 2.50 Å) and 8.4 Ti–O (1.86 to 2.35 Å) bonds per nm², for the two new faces together.", "The slab's two sides differ, so its energy and stress are their means, and any pair of numbers is in the order of the terminations.", "The slab is bare and stoichiometric. A learned potential (PET-OMat) chose its cut.", "The remaining notes are on the crystal's structure and ground state.", "In a wide-gap oxide of Ti, V, Nb, Ta, Mo or W, the gap in r²SCAN is typically 0 to 15% below the measured edge of absorption, by our tests."], "caution": "Some of these results are doubtful; see the notes after them.", "values": {"mean_surface_energy_J_per_m2": null, "ionisation_energy_eV": null, "electron_affinity_eV": null}, "structure": {"cell": {"a": 5.9, "b": 5.964, "c": 6.047, "alpha": 99.46, "beta": 99.46, "gamma": 99.23}, "sites": [["Sc", "1a", 0, 0, 0], ["Sc", "1a", 0.0885, 0.5581, 0.2518], ["Sc", "1a", 0.5379, 0.2988, 0.193], ["Sc", "1a", 0.6964, 0.826, 0.4801], ["Ti", "1a", 0.237, 0.0824, 0.5354], ["Ti", "1a", 0.3799, 0.6953, 0.8724], ["Ti", "1a", 0.7577, 0.3969, 0.7302], ["O", "1a", 0.0671, 0.5955, 0.8984], ["O", "1a", 0.2057, 0.261, 0.2992], ["O", "1a", 0.3012, 0.7737, 0.5581], ["O", "1a", 0.3524, 0.9964, 0.9846], ["O", "1a", 0.4299, 0.3697, 0.7609], ["O", "1a", 0.4641, 0.6295, 0.1807], ["O", "1a", 0.5731, 0.126, 0.4758], ["O", "1a", 0.7016, 0.7491, 0.8108], ["O", "1a", 0.8083, 0.2817, 0.022], ["O", "1a", 0.8169, 0.5037, 0.4577], ["O", "1a", 0.9669, 0.8691, 0.286], ["O", "1a", 0.987, 0.1101, 0.6848]], "relaxed_in": "r²SCAN", "starting_structure": "a calculated one from the Alexandria database", "slab": {"atoms": 171, "thickness_A": 15.4, "surface_cell": {"a": 8.49, "b": 14.34, "gamma": 77.9}}}, "ground_state": {"method": "r²SCAN", "program": "dft", "energy_above_hull_meV_per_atom": 16, "magnetic_order": "none"}, "notes_on_the_results": {"notes": ["As cut, the slab has an electric field inside, from a polar cut or from charge that passes between its sides, and it wasn't relaxed. Another termination of this face needn't have one. Such a field tilts a slab's levels, and makes its energy depend on its thickness. So its figures are unreliable, and none is given as a value."], "on_the_method": {"known_error": "None applies, since it gives no value."}}, "run_times": {"this_property": ["The learned potential PET-OMat, first guess at the structure, which DFT may not use (19 atoms): 13 s on 4 vCPUs (AMD EPYC).", "The learned potential PET-OMat, screening and relaxations of candidate slabs, 5 runs (at most 128 atoms): from 81 s (1 face) to 13 min (21 faces) on 16 vCPUs, summing to 21 min.", "r²SCAN single point, 16 runs: from 9 s (19 atoms, 90 k-points) to 8.6 min (171 atoms, 28 k-points, cell with vacuum) on 16 vCPUs (AMD EPYC), summing to 40 min.", "r²SCAN single point, 3 runs (19 atoms): from 17 s (56 k-points) to 25 s (84 k-points) on 4 vCPUs (AMD EPYC), summing to 64 s.", "r²SCAN relaxation in a fixed cell, 2 runs (4 k-points, cell with vacuum): 76 s (114 atoms, 8 steps) and 2.4 min (171 atoms, 7 steps) on 16 vCPUs (AMD EPYC).", "r²SCAN single point with band energies (171 atoms, 6 k-points, bands at 17 k-points, cell with vacuum): 4.5 min on 16 vCPUs (AMD EPYC).", "r²SCAN single point with band energies, 2 runs (19 atoms, bands at 1 k-point): 17 s (36 k-points) and 17 s (48 k-points) on 4 vCPUs (AMD EPYC).", "HSE06 single point with band energies (19 atoms, 36 k-points, bands at 6 k-points): 24 s on 16 vCPUs (AMD EPYC).", "HSE06 single point (114 atoms, 2 k-points, cell with vacuum): 1.9 min on 16 vCPUs (AMD EPYC).", "Together these used 19 vCPU-hours.", "These runs were for 5 cuts of its faces together."]}}